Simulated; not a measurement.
{"formula": "KZn4P3", "space_group": "R-3m", "property": "point defect", "of": {"defect": "C on P's site", "site": ["P", "3b", 0, 0, 0.5]}, "method": {"name": "HSE06 supercell at one k-point, with the atoms held where r²SCAN left them after a search in PBEsol, and corrected for its size", "program": "VASP 6.6.1, with our DFT code for the band gap and the permittivities, and pydefect 0.10.1 for the correction"}, "notes": ["Charges from +1 to −1 were calculated, in a supercell of 56 atoms whose images lie 10.6 Å apart. There, at one mean-value k-point, away from Γ, VASP relaxed nine defect structures with PBEsol, and then, with r²SCAN, the best at each charge that the defect held. A relaxation stops, often at its first step in the second functional, once it is predicted to gain under 4 meV more in the first or 8 meV in the second, and that gain is counted. One that runs out of steps may have up to 50 meV left. The size correction (after Kumagai and Oba) uses a static permittivity of 18 to 29 by axis. Of two sites it is on the one that is lowest at a charge of −1, by 0.39 eV in PBEsol. Its other charges were started only there, and on another site its levels may differ.", "Only the nearest neighbours are listed, so longer bonds may be left out.", "A shallow level's depth isn't the hybrid's own, since the model takes its mass and permittivity from the study in r²SCAN."], "caution": "Some of these results are doubtful; see the notes after them.", "values": {"host_band_gap_eV": 1.2, "stable_charges": [0, -1], "transition_levels": [{"charges": "0/-1", "above_valence_band_eV": 0.01, "below_conduction_band_eV": 1.19, "kind": "shallow acceptor"}]}, "structure": {"cell": {"a": 4.015, "c": 34.23}, "sites": [["K", "3a", 0, 0, 0], ["Zn", "6c", 0, 0, 0.1964], ["Zn", "6c", 0, 0, 0.4134], ["P", "3b", 0, 0, 0.5], ["P", "6c", 0, 0, 0.265]], "relaxed_in": "r²SCAN", "starting_structure": "a measured one from the Crystallography Open Database"}, "ground_state": {"method": "r²SCAN", "program": "our DFT code", "energy_above_hull_meV_per_atom": 0, "magnetic_order": "none"}, "notes_on_the_results": {"notes": ["VASP then ran HSE06 on two of the defect's structures and on the perfect cell, with the atoms held. Those are the states that were stable in r²SCAN or might become so, and the hybrid hasn't tested any other charge. The valence-band top is the perfect cell's highest level, moved by r²SCAN's step from its k-point to the true top, and the gap of 1.2 eV is HSE06's by our DFT code.", "As the Fermi level rises through the gap, the defect's charge goes from 0 to −1. (0/−1) is shallow: no deeper state of its hole was found, and a hydrogen-like model with a calculated band mass of 0.47 free-electron masses binds it by roughly 0.011 eV. No positive state was found to be stable in the gap.", "Counting from the valence-band top, the study from r²SCAN's energies, in the same gap, has (0/−1) shallow, about 0.011 eV from the valence-band top by a hydrogen-like model.", "At a charge of −1, it has 6 Zn at 2.14 to 2.18 Å, where P had 8 Zn at 2.53 to 2.96 Å (of which 2 Zn are now 3.22 Å away).", "In HSE06 some of the charge is in a band at a charge of 0, so that state is left out.", "These further numbers aren't settled. A state at a charge of 0 isn't counted, since some of the charge is in a band. If it is counted, then by HSE06's own states, at 0 and −1, (0/−1) lies 0.08 eV inside the valence band. The energy of so spread a hole depends on the cell. At its one k-point, the perfect crystal's highest filled level lies 0.35 eV below the valence-band top, and the hole gains up to 0.12 eV by exchange with itself.", "The remaining notes are on the crystal's structure and ground state.", "Learned potentials relaxed some other structures of this formula and put them higher, and DFT didn't calculate them, so one may still be lower.", "At its size, the gap in r²SCAN is typically 20 to 40% too narrow, by our tests, and can be under half the real one."], "on_the_method": {"known_error": "Only two deep acceptors' levels were checked, which were 0.06 and 0.13 eV deeper than measured."}}, "run_times": {"this_property": ["Our DFT code, r²SCAN single point (8 atoms, 100 k-points): 7 s on 4 vCPUs (Intel Xeon).", "Our DFT code, HSE06 single point with band energies (8 atoms, 98 k-points, bands at 1 k-point): 18 s on 16 vCPUs (AMD EPYC).", "Our DFT code, r²SCAN single point with band energies (8 atoms, 98 k-points, bands at 4 k-points): 7 s on 4 vCPUs (Intel Xeon).", "Our DFT code, r²SCAN DFPT Γ-point phonons, permittivity and Born charges with their ground state (8 atoms, 169 k-points, 512-point k-mesh for the density and further k-points of its own for the field's response): 2.1 min on 16 vCPUs (Intel Xeon).", "pydefect, finite-size charge corrections, 9 runs: 2 to 3 s each on 4 vCPUs, summing to 20 s.", "Its runs, timed or not, include those on the perfect crystal, and the semilocal search for the defect's structures."]}}